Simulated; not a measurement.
{"property": "charge levels of a point defect", "host": "monoclinic HfO₂", "formula": "HfO2", "space_group": "P2_1/c", "defect": "Sc on a site of Hf", "symbol": "Sc_Hf", "method": "The defects' values and the gaps are calculated by DFT, and not measured. The main ones are the hybrid HSE06's, with PBE0's and r²SCAN's beside them where those were obtained. The program is the DFT code, a plane-wave PAW code, at 420 eV, with one mean-value k-point in each supercell. In every functional the cell is held at r²SCAN's lattice, and the host's sites and the distances between them are r²SCAN's. At each charge r²SCAN relaxed many starts in the small cell (sites, bonds made or broken, spins and random moves), and the best of those in the main cell. HSE06 then relaxed the best few at the charges that might be stable, with further starts where a carrier might settle on one atom. PBE0, whose gap is wider, relaxed HSE06's lowest states again. Charged cells have Kumagai and Oba's correction (Phys. Rev. B 89, 195205), by our own code, with the static permittivity. Band edges are the perfect crystal's in the same functional, a hybrid's from a coarse mesh plus r²SCAN's change to a fine one, and they aren't shifted to the measured gap. As a check of the size, r²SCAN's lowest structures were relaxed again in the large cell. There is no spin–orbit coupling, dispersion term or vibrational energy. Each run's spin is collinear and fixed. Open shells with no net spin were tried only on dangling bonds in a covalent crystal, or where some moments had turned over by themselves. Holes on separate anions were mostly tried only with parallel spins, so their net spin is undecided.", "known_error": "Against 60 measured levels of pairs, most of them in Si and none a deep one in an oxide, this method's HSE06 missed by 0.09 eV on average and by at most 0.42, so close levels or spins may be in the wrong order, and 14 of the 60 came out metastable or at or beyond a band's edge. Against 18 measured binding energies HSE06 missed by 0.21 eV on average and by at most 0.74, nearly always binding too strongly. Other functionals' values weren't checked against measurements. Levels in wide-gap oxides and nitrides are probably less sure, since they move with the share of exact exchange. The large cell moved about 95% of r²SCAN's levels and bindings by 0.09 eV or less, though it tends to move a layered host's further. Searching 61 defects again, with three times the random moves, found a lower state in HSE06 for 5 of them, by 0.2 to 0.5 eV, and at 7 of 183 stable charges.", "definitions": "Each charge has the lowest sites, shape and spin that were found for it, so a level may join states on unlike sites. Levels are thermodynamic. Stable charges, structures and unlabelled values are HSE06's. A level at or just beyond an edge is of a localised state, and may lie inside the real gap, above all where HSE06's is too narrow. Another functional's values are for the same charges, from its own valence band, and may lie outside its own gap. They're left out where no such state was obtained in it, or its lowest isn't counted. A state isn't counted if a carrier has over 30% of its weight spread on the far half of the atoms, so shallow, hydrogen-like levels are missing, and such a donor or acceptor shows as charged across the gap. Nor is one in which the host breaks down at an extreme charge, by joining its anions with more holes than the parts bring or by further atoms leaving their sites, though most that have a milder charge's shape do count, as do most pairs with v_O at +2. Such states weren't searched in full. A state's energy is its cell's less the perfect cell's, with its electrons exchanged at the valence band's top and no reservoir for its atoms. Its nearest atoms are in Å from its middle. An atom's moment is the spin in its share of the cell, which can be a neighbour's dangling bond's. A small v is a vacancy.", "notes_with_values_in_HSE06_unless_they_name_another_method": ["Some of these results are doubtful; see the notes after them."], "band_gap_eV": {"HSE06": 5.69, "PBE0": 6.45, "r2SCAN": 4.59}, "stable_charges_in_HSE06": [1, 0, -1], "charge_transition_levels": [{"transition": "(+1/0)", "above_valence_band_eV": {"HSE06": 0.27, "PBE0": 0.65}, "below_conduction_band_in_HSE06_eV": 5.42}, {"transition": "(0/-1)", "above_valence_band_eV": {"HSE06": 0.56, "PBE0": 0.94}, "below_conduction_band_in_HSE06_eV": 5.13}], "states": [{"method": "HSE06", "charge": 1, "stable_for_fermi_levels_eV": [0.0, 0.27], "net_spin_μB": 2, "structure": "One Sc lies on a 7-fold site of Hf, with 7 O at 2.10 to 2.21 Å. Its largest moments, in μB, are 0.82 on O and 0.80 on O.", "energy_eV": {"HSE06": 13588.488}, "of_which_Kumagai_Oba_correction_eV": -0.049, "nearest_atoms": ["Sc 0.00 0.00 0.00", "O 1.44 1.18 -0.98", "O 0.51 -1.45 1.45", "O 0.92 -1.51 -1.18", "O -1.00 0.81 -1.72", "O -1.80 -1.14 -0.28", "O -1.52 1.33 0.81", "O 0.93 1.12 1.65"], "next_state_found": {"method": "HSE06", "higher_by_eV": {"HSE06": 0.05}, "net_spin_μB": 2, "structure": "One Sc lies on a 7-fold site of Hf, with 7 O at 2.06 to 2.28 Å. Its largest moments, in μB, are 0.85 on O and 0.81 on O."}}, {"method": "HSE06", "charge": 0, "stable_for_fermi_levels_eV": [0.27, 0.56], "net_spin_μB": 1, "structure": "One Sc lies on a 7-fold site of Hf, with 7 O at 2.05 to 2.33 Å. Its largest moments, in μB, are 0.82 on O.", "energy_eV": {"HSE06": 13588.755}, "of_which_Kumagai_Oba_correction_eV": 0, "nearest_atoms": ["Sc 0.00 0.00 0.00", "O -1.80 -0.95 -0.20", "O 0.62 -1.40 1.49", "O -0.82 0.80 -1.81", "O 1.05 -1.47 -1.15", "O 1.54 1.23 -0.94", "O -1.30 1.57 0.78", "O 1.05 1.18 1.71"], "next_state_found": {"method": "HSE06", "higher_by_eV": {"HSE06": 0.06}, "net_spin_μB": 1, "structure": "One Sc lies on a 7-fold site of Hf, with 7 O at 2.05 to 2.24 Å. Its largest moments, in μB, are 0.81 on O."}}, {"method": "HSE06", "charge": -1, "stable_for_fermi_levels_eV": [0.56, 5.69], "net_spin_μB": 0, "structure": "One Sc lies on a 7-fold site of Hf, with 7 O at 2.06 to 2.32 Å.", "energy_eV": {"HSE06": 13589.311}, "of_which_Kumagai_Oba_correction_eV": 0.224, "nearest_atoms": ["Sc 0.00 0.00 0.00", "O -1.72 -1.09 -0.28", "O -1.15 1.53 0.75", "O -0.73 0.67 -1.90", "O 0.69 -1.48 1.45", "O 1.61 1.14 -0.99", "O 1.13 -1.57 -1.19", "O 1.19 1.08 1.68"]}], "search": {"charges_tried": [-3, -2, -1, 0, 1, 2], "r2SCAN_relaxations_in_the_small_cell": 295, "r2SCAN_relaxations_in_the_main_cell": 16, "HSE06_relaxations": 18}, "host_crystal": {"lattice": "relaxed in r²SCAN", "primitive_cell_Å": ["5.1140 0.0000 -0.0063", "0.0000 5.1815 0.0000", "-0.8642 0.0000 5.2243"], "atoms_Å": ["Hf 0.8923 0.2168 1.5230", "Hf 3.3574 4.9648 3.6950", "Hf 3.7896 2.8075 1.0828", "Hf 0.4602 2.3740 4.1351", "O -0.1845 3.8465 2.7241", "O 4.4343 1.3350 2.4938", "O 4.0022 1.2557 5.1060", "O 0.2476 3.9258 0.1120", "O 1.6318 0.8613 3.4243", "O 2.6180 4.3202 1.7937", "O 2.1859 3.4521 4.4058", "O 2.0639 1.7294 0.8121"], "static_permittivity_in_r2SCAN_xx_yy_zz": [19.8, 18.3, 15.0], "supercells": {"small": {"atoms": 96, "nearest_image_Å": 10.6}, "main": {"atoms": 144, "nearest_image_Å": 12.4, "matrix": [[-1, 2, -1], [1, 2, 1], [2, -1, -1]], "k_point": [0.23, -0.23, -0.208]}, "large": {"atoms": 288, "nearest_image_Å": 15.9}}}, "notes_on_the_results": {"notes_with_values_in_HSE06_unless_they_name_another_method": ["Sc_Hf(+1) has a state in which atoms of the host have joined or left their sites to take the further holes, which isn't counted. It would lie under the less positive charges for a Fermi level below 0.90 eV. The state that is given lies 0.98 eV above it.", "Sc_Hf(+2) has a state in which atoms of the host have joined or left their sites to take the further holes, which isn't counted. It would lie under the less positive charges for a Fermi level below 0.68 eV.", "In HSE06 the host traps a hole by itself, 0.10 eV from the band's edge, so a further one that a defect holds no more than 0.05 eV deeper isn't counted."]}, "run_times": ["search of many r²SCAN relaxations, four at a time, in the small cell, 6 runs (96 atoms): 1,193 to 2,860 s each on 16 vCPUs (AMD EPYC).", "r²SCAN relaxation, in the main cell, 17 runs: 79 to 395 s each on 8 vCPUs (AMD EPYC).", "HSE06 band edges, in the primitive cell (12 atoms): 17 s on 32 vCPUs (AMD EPYC).", "r²SCAN band edges, in the primitive cell, 2 runs (12 atoms): 8 to 42 s each on 32 vCPUs (AMD EPYC).", "HSE06 relaxation, in the main cell, 19 runs: 7 to 56 s each on one H100.", "r²SCAN relaxation, in the large cell: 94 s on 32 vCPUs (AMD EPYC).", "r²SCAN relaxation, in the large cell, 2 runs: 6 to 14 s each on one H100.", "PBE0 relaxation, in the main cell, 5 runs: 6 to 13 s each on one H100.", "PBE0 band edges, in the primitive cell (12 atoms): 15 s on 32 vCPUs (AMD EPYC)."]}